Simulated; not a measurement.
{"formula": "Cu2InGaSe4", "space_group": "I-42m", "property": "second-order optical susceptibility", "method": {"name": "r²SCAN perturbation theory to third order, for the electrons at low frequency with the ions held", "program": "The DFT code, with our own scripts for the figures over directions", "known_error": "The error of these figures isn't known, since our tests against measurement counted no such run."}, "notes": ["The response has local fields but no excitons, and keeps r²SCAN's own gap, which is about 0.1 eV on its k-mesh, though a mesh can miss the band edges.", "Copper's filled 3d levels lie too high in r²SCAN, which often makes the gap far too narrow, so the electrons' response may be several times too large.", "A direction in square brackets is a lattice vector's.", "The remaining notes are on the crystal's structure and ground state.", "r²SCAN puts Cu's and Ag's filled d levels too high, so such a compound's gap is typically 0.6 to 1.1 eV too narrow, and can close."], "caution": "Some of these results are doubtful; see the notes after them.", "values": {"powder_d_pm_per_V": null, "largest_d_with_pump_and_harmonic_polarised_alike_pm_per_V": null}, "structure": {"cell": {"a": 5.708, "c": 11.356}, "sites": [["Cu", "4d", 0, 0.5, 0.25], ["In", "2a", 0, 0, 0], ["Ga", "2b", 0, 0, 0.5], ["Se", "8i", 0.2359, 0.2359, 0.3658]], "relaxed_in": "r²SCAN", "starting_structure": "a calculated one from the Alexandria database"}, "ground_state": {"method": "r²SCAN", "program": "dft", "energy_above_hull_meV_per_atom": 5, "magnetic_order": "none"}, "notes_on_the_results": {"notes": ["This run failed a check, so its figures are only in these notes, as calculated, and aren't given as values. In r²SCAN the gap is only 0.11 eV, under our limit of 0.3 eV, below which a response of third order may be far off. In r²SCAN the least direct gap is only 0.11 eV, under our limit of 0.7 eV, below which a response of third order depends strongly on the gap, and may not be converged.", "d = χ⁽²⁾/2 in pm/V, with x, y and z along a, b and c: d₁₄ = −295, and symmetry gives the rest.", "Kurtz and Perry's root mean square over orientations, as for a powder, is 249 pm/V. With the pump and its harmonic polarised alike, d reaches 340 pm/V, along [221].", "The electrons' refractive index at low frequency is 3.476 for light polarised across c and 3.456 along it. Miller's ratio, the powder's d over the cube of the mean susceptibility of 11.0, is 0.185 pm/V. The run bounds its own numerical error at 0.19 pm/V in an entry of d."]}, "run_times": {"this_property": ["r²SCAN DFPT Raman tensors and χ⁽²⁾ with their ground state (8 atoms, 4×4×4 k-mesh, 13×13×13 k-mesh for the density and further k-points of its own for the field's response): 12 min on 16 vCPUs (AMD EPYC)."]}}